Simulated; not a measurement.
{"formula": "(C6H4O2)(C6I2F4)", "space_group": "P-1", "property": "electric field gradients and quadrupole couplings", "method": {"name": "r²SCAN+rVV10", "program": "dft", "known_error": "In our tests on 74 crystals, 83 quadrupole couplings of various elements lay typically 10% from the measured ones, and within 25% four times in five, though small ones can be far off."}, "notes": ["The gradients are for atoms at rest. Vzz is the tensor's principal value of largest size. A coupling is the size of eQVzz/h, for the isotope's tabulated quadrupole moment Q (Stone, IAEA, INDC(NDS)-0833, 2021). A site's number counts its element's sites in the structure's order.", "Spin–orbit coupling is left out, which can move the gradients at and beside I. In our tests it moved some heavy elements' by next to nothing, and Bi's in Bi₂Se₃ by over half.", "Our tests had no ²H. Where water or a CH₃, NH₃ or NH₄ group turns, a measured coupling is an average, and can be far smaller."], "caution": "The crystal's structure or ground state is in some doubt; see the notes after the results.", "values": {"sites": {"C1": {"Vzz_1e21_V_per_m2": 4.01, "asymmetry": 0.54}, "C2": {"Vzz_1e21_V_per_m2": 4.64, "asymmetry": 0.23}, "C3": {"Vzz_1e21_V_per_m2": 4.09, "asymmetry": 0.52}, "C4": {"Vzz_1e21_V_per_m2": 3.65, "asymmetry": 0.45}, "C5": {"Vzz_1e21_V_per_m2": -1.61, "asymmetry": 0.75}, "C6": {"Vzz_1e21_V_per_m2": 3.37, "asymmetry": 0.47}, "H1": {"Vzz_1e21_V_per_m2": 2.87, "asymmetry": 0.04, "isotope": "2H", "quadrupole_coupling_size_MHz": 0.199, "highest_NQR_line_MHz": 0.151}, "H2": {"Vzz_1e21_V_per_m2": 2.81, "asymmetry": 0.05, "isotope": "2H", "quadrupole_coupling_size_MHz": 0.194, "highest_NQR_line_MHz": 0.148}, "O": {"Vzz_1e21_V_per_m2": -18.7, "asymmetry": 0.36, "isotope": "17O", "quadrupole_coupling_size_MHz": 11.6, "highest_NQR_line_MHz": 3.39}, "I": {"Vzz_1e21_V_per_m2": 128, "asymmetry": 0.09, "Vzz_axis": "towards a neighbouring C", "isotope": "127I", "quadrupole_coupling_size_MHz": 2122, "highest_NQR_line_MHz": 636}, "F1": {"Vzz_1e21_V_per_m2": 28.4, "asymmetry": 0.15}, "F2": {"Vzz_1e21_V_per_m2": 28.4, "asymmetry": 0.14}}}, "structure": {"cell": {"a": 5.763, "b": 5.997, "c": 9.65, "alpha": 101, "beta": 94.25, "gamma": 99.36}, "sites": [["C", "2i", 0.0672, 0.2933, 0.4469], ["C", "2i", 0.0581, 0.835, 0.079], ["C", "2i", 0.1056, 0.6291, 0.6291], ["C", "2i", 0.1723, 0.2032, 0.007], ["C", "2i", 0.1767, 0.4217, 0.577], ["C", "2i", 0.2267, 0.0482, 0.0813], ["H", "2i", 0.2908, 0.3633, 0.0081], ["H", "2i", 0.3936, 0.0737, 0.1471], ["O", "2i", 0.1071, 0.6918, 0.1467], ["I", "2i", 0.4586, 0.3243, 0.6833], ["F", "2i", 0.131, 0.0938, 0.3905], ["F", "2i", 0.2042, 0.76, 0.7543]], "relaxed_in": "r²SCAN+rVV10", "starting_structure": "a measured one from the Crystallography Open Database"}, "ground_state": {"method": "r²SCAN+rVV10", "program": "dft", "energy_above_hull_meV_per_atom": 394, "magnetic_order": "none"}, "notes_on_the_results": {"notes": ["By Löwdin's projections, I's p orbital along the axis of Vzz holds 1.00 electrons, and the two across it 1.94 each on average. These counts move charge from anions to cations, so they compare only between sites with like neighbours, and to about 0.03 electron. In our tests such counts followed large changes of a gradient, but not always those of about 10%.", "The remaining notes are on the crystal's structure and ground state.", "Its volume ends 9% smaller than in the measured structure from which it began. The calculation leaves out thermal and zero-point expansion.", "In our tests on crystals of molecules, so narrow a gap in r²SCAN+rVV10 was typically 25 to 40% narrower than HSE06's, which may itself be too narrow."]}, "run_times": {"this_property": ["r²SCAN+rVV10 single point with electric field gradients (24 atoms, 140 k-points): 14 s on 16 vCPUs (AMD EPYC).", "r²SCAN+rVV10 single point (24 atoms, 140 k-points): 20 s on 16 vCPUs (AMD EPYC).", "Together these used 9.1 vCPU-minutes."]}}